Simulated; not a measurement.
{"formula": "MnTi2SbO8", "space_group": "Cmmm", "property": "refractive index and optical absorption", "method": {"name": "r²SCAN+U by independent particles, moved to HSE06's gap, without excitons, local fields, phonons or spin–orbit coupling", "program": "dft", "known_error": "We have no test on magnets, and in our tests on 54 other crystals with direct gaps over 1.2 eV, it missed the refractive index measured below the gap by 3% on average."}, "notes": ["The onsets share the error of HSE06's gap. In our tests on 44 magnetic insulators of 3d metals, HSE06 missed the measured gap, mostly an edge of absorption, by 0.7 eV on average, and was usually too wide.", "The remaining notes are on the crystal's structure and ground state.", "In our tests on oxides, the gap in r²SCAN with a U missed measured ones by 0.5 eV on average, and was about as often too wide as too narrow.", "r²SCAN+U can choose the wrong magnetic order, or give one to a crystal that really has none."], "caution": "Some of these results are doubtful; see the notes after them.", "values": {"refractive_index_at_long_wavelengths": 2.22, "electronic_permittivity": 4.91, "refractive_index_at_589_nm": 2.3, "refractive_index_at_589_nm_by_polarisation": {"along a": 2.21, "along b": 2.24, "along c": 2.45}, "birefringence_at_long_wavelengths": 0.216, "birefringence_at_589_nm": 0.236, "abbe_number": null, "onset_of_direct_absorption_at_1_per_μm_eV": 2.83, "onset_above_band_gap_eV": 0.2, "onset_of_direct_absorption_at_10_per_μm_eV": 3.7, "direct_absorption_at_589_nm_per_μm": 0, "efficiency_of_an_ideal_solar_cell_0.5_μm_thick_by_direct_absorption_percent": 3.6}, "structure": {"cell": {"a": 6.547, "b": 6.652, "c": 5.97}, "sites": [["Mn", "2a", 0, 0, 0], ["Ti", "4l", 0, 0.5, 0.2388], ["Sb", "2d", 0, 0, 0.5], ["O", "4i", 0, 0.3161, 0], ["O", "4j", 0, 0.3038, 0.5], ["O", "8o", 0.1946, 0, 0.2475]], "relaxed_in": "r²SCAN+U (U = 1.7 eV on Mn and 1.4 eV on Ti)", "starting_structure": "a calculated one from the Alexandria database"}, "ground_state": {"method": "r²SCAN+U", "program": "dft", "energy_above_hull_meV_per_atom": 7, "magnetic_order": "antiferromagnetic"}, "notes_on_the_results": {"notes": ["Every transition is moved up by 1.44 eV, which makes the least direct gap 2.69 eV, as in HSE06. The band gap in HSE06 is 2.62 eV, and without phonons nothing is absorbed between the two.", "The transition across r²SCAN+U's least direct gap is forbidden or nearly so: its Kane energy 2|p|²/m is under 0.01 eV. The first transition at that point whose mean Kane energy is 1 eV or more lies 2.97 eV higher.", "Some polarisation reaches 1 per μm at 2.79 eV, and each has done so by 3.51 eV. But they don't all reach it at once until 3.89 eV. By axis, it is first reached at 2.83 eV along a, 3.50 eV along b and 2.79 eV along c.", "Up to 10 eV, the mean ε₂, smoothed by 0.1 eV, has 6 peaks, of which the lowest in energy and the most prominent are 0.22 at 2.9 eV, 2.8 at 4.7 eV, 7.3 at 5.9 eV and 6.1 at 9.5 eV.", "The mean index rises by 0.0768 from 656 to 486 nm, for an Abbe number of 17.0, which doesn't count, since the crystal absorbs at or near those wavelengths.", "Sunlight (AM1.5G) offers 4.8 mA/cm² above the band gap of 2.62 eV, of which a film 500 nm thick on a mirror, with no reflection at its front, absorbs 1.7 by direct transitions. With only the radiative loss of a perfect absorber with that gap, a film's efficiency would be 3.6%. That is as uncertain as the absorption near the edge.", "The shift exceeds the gap that it corrects, so the strength of the absorption near the edge is uncertain. Where that absorption is strong, the index is uncertain too, even at long wavelengths. In a magnet one shift for all transitions is crude, and those within an ion's own shell, which colour many such crystals, are missing. If p, d or f levels of Sb form a band edge, spin–orbit coupling mixes them, which can brighten a weak or forbidden transition, though not one that parity forbids, and can shrink the spread between polarisations."]}, "run_times": {"this_property": ["HSE06 single point with band energies (24 atoms, 30 k-points, bands at 8 k-points, spin-polarised): 51 s on 16 vCPUs (AMD EPYC).", "r²SCAN+U single point with independent-particle optics (24 atoms, 144 k-points, 72-point k-mesh for the optics, 194 bands, k·p interpolation between the k-points, spin-polarised): 93 s on 16 vCPUs (AMD EPYC).", "r²SCAN+U single point with independent-particle optics (24 atoms, 144 k-points, 1 k-point for the optics, 60 empty bands, spin-polarised): 39 s on 16 vCPUs (AMD EPYC).", "Together these used 49 vCPU-minutes."]}}